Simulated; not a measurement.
{"formula": "LaEuTe4", "space_group": "P4mm", "property": "relaxed structure and formation energy", "method": {"name": "r²SCAN+rVV10", "program": "dft"}, "notes": ["A learned potential took the relaxation's first steps, and DFT finished it. No distortion of lower symmetry was looked for, except any that an order of spins or orbitals brings, so the crystal may be unstable against one.", "The values with spin–orbit coupling rest on a further run, with no atom moved and the spins started along c. All the others leave it out.", "The hull is built from a list of measured and predicted phases of these elements, in the same method. Most of those were relaxed by a learned potential and then loosely by DFT, which in a few left the potential's cell as it was.", "The states at the Fermi level are averaged over about 0.1 eV.", "A label such as Te1 counts that element's sites, in the structure's order.", "Our list of phases has no other structure of this formula, so none was compared.", "r²SCAN puts Eu's filled 4f levels too high, which narrows the gap of a compound of divalent Eu or closes it, and its volume can be 5% too small."], "caution": "Some of these results are doubtful; see the notes after them.", "values": {"formation_energy_eV_per_atom": -1.501, "energy_above_hull_meV_per_atom": 0, "cohesive_energy_eV_per_atom": 4.28, "band_gap_eV": 0.0, "states_at_fermi_level_per_eV_per_atom": 0.72, "unenhanced_sommerfeld_coefficient_mJ_per_K2_per_mol_of_atoms": 1.71, "density_g_per_cm3": 7.05, "volume_Å3_per_atom": 31.44, "magnetic_order": "ferromagnetic", "kind_of_order_is_decided_in_this_method": false, "net_moment_μB_per_formula_unit": 6.57, "formation_energy_with_spin_orbit_eV_per_atom": -1.505, "band_gap_with_spin_orbit_eV": 0.0, "states_at_fermi_level_with_spin_orbit_per_eV_per_atom": 0.77, "dimensions_of_bonding": 3, "is_polar": true, "nearest_neighbours_Å": {"Te–Te": 3.16, "Eu–Te": 3.26, "La–Te": 3.26}, "neighbours": {"La": "9 Te (4 at 3.26, 1 at 3.31 and 4 at 3.46 Å)", "Eu": "9 Te (4 at 3.26, 1 at 3.28 and 4 at 3.52 Å)", "Te1": "4 Eu at 3.26 Å and 1 La at 3.31 Å", "Te2": "4 La at 3.26 Å and 1 Eu at 3.28 Å", "Te3": "4 Te at 3.16 Å, 2 La at 3.46 Å and 2 Eu at 3.52 Å"}, "lowest_mixture_of_other_formulas": [{"formula": "LaTe3", "space_group": "Cmcm", "share_of_atoms": 0.667, "formation_energy_eV_per_atom": -1.253, "structure_is_from": "the Materials Project"}, {"formula": "EuTe", "space_group": "Fm-3m", "share_of_atoms": 0.333, "formation_energy_eV_per_atom": -1.973, "structure_is_from": "the Materials Project"}], "energy_above_that_mixture_meV_per_atom": -9}, "structure": {"cell": {"a": 4.473, "c": 9.425}, "sites": [["La", "1a", 0, 0, 0], ["Eu", "1b", 0.5, 0.5, 0.4328], ["Te", "1a", 0, 0, 0.3508], ["Te", "1b", 0.5, 0.5, 0.0853], ["Te", "2c", 0.5, 0, 0.7206]], "relaxed_in": "r²SCAN+rVV10", "before_relaxation": {"source": "a guess, made by putting other elements into another crystal's structure, and relaxing or resizing it with learned potentials", "space_group": "P4mm", "cell": {"a": 4.503, "c": 9.431}, "sites": [["La", "1a", 0, 0, 0], ["Eu", "1b", 0.5, 0.5, 0.4318], ["Te", "1a", 0, 0, 0.353], ["Te", "1b", 0.5, 0.5, 0.0853], ["Te", "2c", 0.5, 0, 0.7208]]}}, "notes_on_the_results": {"notes": ["Through its 9 Te, La shares faces with 4 La, edges with 8 Eu, and corners with 4 La. Through its 9 Te, Eu shares faces with 4 Eu, edges with 8 La, and corners with 4 Eu.", "The formation energy is relative to double hcp La, distorted bcc Eu (antiferromagnetic in r²SCAN+rVV10) and trigonal Te.", "The relaxed crystal is itself among the listed phases, one built by analogy with a form of LaCeTe₄.", "The magnetic order is undecided, since the lowest states are too close to rank with confidence.", "r²SCAN+rVV10 can choose the wrong magnetic order in a metal."], "on_the_method": {"known_error": "On compounds with a large volume per atom in our tests, it missed measured formation enthalpies by 0.06 eV per atom and volumes by 1.7% on average. Its competing phases and elements may have used any of our builds. Put on one zero, their energies agreed within 0.13 meV per atom in nine of ten, but about one magnetic run in fifty ended in another state."}}, "run_times": {"relaxation_and_ground_state": ["The learned potential PET-OMat, first guess at the structure, which DFT may not use (6 atoms): 10 s on 4 vCPUs (AMD EPYC).", "r²SCAN+rVV10 single point, 12 runs (spin-polarised): from 15 s (6 atoms, 64 k-points, light settings) to 42 s (6 atoms, 486 k-points) on 4 vCPUs (Intel Xeon), summing to 4.7 min.", "r²SCAN+rVV10 single point, 3 runs (12 atoms, spin-polarised): from 18 s (96 k-points, light settings) to 31 s (256 k-points) on 16 vCPUs (Intel Xeon), summing to 68 s.", "r²SCAN+rVV10 relaxation, 4 runs (spin-polarised): from 19 s (6 atoms, 486 k-points, 6 steps) to 42 s (6 atoms, 512 k-points, 5 steps) on 16 vCPUs (Intel Xeon), summing to 2.4 min.", "r²SCAN+rVV10 single point, 3 runs (12 atoms, spin-polarised, light settings): from 64 s (32 k-points) to 97 s (96 k-points) on 4 vCPUs (Intel Xeon), summing to 4.1 min.", "r²SCAN+rVV10 single point (24 atoms, 50 k-points, spin-polarised, light settings): 1.8 min on 16 vCPUs (Intel Xeon).", "r²SCAN+rVV10 single point with band energies (6 atoms, 512 k-points, bands at 126 k-points, spin-polarised): 33 s on 16 vCPUs (Intel Xeon).", "r²SCAN+rVV10 single point with density of states (6 atoms, 147 k-points, 1,176-point k-mesh for the density of states, spin-polarised): 52 s on 16 vCPUs (Intel Xeon).", "r²SCAN+rVV10+SOC single point with density of states (6 atoms, 147 k-points, 1,176-point k-mesh for the density of states): 45 s on 16 vCPUs (Intel Xeon).", "Together these used 2.6 vCPU-hours."]}}